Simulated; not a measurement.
{"formula": "BiCrO3", "space_group": "Pnma", "property": "surface energy and band edges", "of": {"face": "(1 0 0)", "termination": "2 O, with Bi at 0.87 Å beneath it as cut"}, "method": {"name": "r²SCAN+U (U = 1 eV on Cr) on a slab, with HSE06 for the band edges that are marked so", "program": "dft", "known_error": "Magnets with a gap are untested, and on ten faces of other crystals ionisation energies were on average 0.8 eV too low in r²SCAN and 0.4 eV off in HSE06, and up to 1.7 and 1.1 too low. No slab in those tests had a U."}, "notes": ["Those differ slightly, which adds to the error of any difference between the runs, and can by itself fail a check.", "The slab was started in the crystal's magnetic order, and no other was tried at the face.", "The band edges are the crystal's own, and leave out the face's states in the gap.", "The moments are sizes, for each element's outermost atoms, however deep those lie. Each is within a sphere whose radius is about 0.4 of its atom's shortest bond, so a change in that bond at the face changes the value by that alone.", "The cut breaks 14.3 Bi–O (2.44 to 2.65 Å) and 9.6 Cr–O (2.00 Å) bonds per nm², for the two new faces together.", "With a U, the d or f electrons at a face may have several states, and no other was sought.", "The slab is bare and stoichiometric. A learned potential (PET-OMat) chose its cut and starting positions, from which r²SCAN+U relaxed it, with its middle held. A reconstruction may have been missed.", "The remaining notes are on the crystal's structure and ground state.", "The measured crystal that matches it was made under high pressure, and may be only metastable at normal pressure.", "In our tests on oxides, the gap in r²SCAN with a U missed measured ones by 0.5 eV on average, and was about as often too wide as too narrow.", "With spin–orbit coupling a gap in r²SCAN+U is usually too narrow, so it needn't be nearer the real one than the gap without.", "r²SCAN+U can choose the wrong magnetic order, or give one to a crystal that really has none."], "structure": {"cell": {"a": 5.574, "b": 7.741, "c": 5.404}, "sites": [["Bi", "4c", 0.0479, 0.25, 0.4921], ["Cr", "4a", 0, 0, 0], ["O", "4c", 0.4764, 0.25, 0.5879], ["O", "8d", 0.2033, 0.5425, 0.6999]], "relaxed_in": "r²SCAN+U (U = 1 eV on Cr)", "starting_structure": "a measured one from the Crystallography Open Database", "slab": {"atoms": 60, "thickness_A": 16.7, "surface_cell": {"a": 5.4, "b": 7.74, "gamma": 90.0}}}, "values": {"surface_energy_J_per_m2": 1.18, "ionisation_energy_eV": 5.24, "electron_affinity_eV": 2.82, "ionisation_energy_hse06_eV": 5.83, "electron_affinity_hse06_eV": 2.53, "gap_at_face_eV": 1.85, "empty_surface_states_below_conduction_bottom_eV": 0.57, "tensile_surface_stress_averaged_over_directions_N_per_m": 1.8, "outer_atoms_move_out_from_slab_middle_A": {"O": -0.2}, "moment_within_spheres_of_topmost_atoms_μB": {"Cr": 2.29}, "their_moment_within_spheres_in_the_crystal_μB": {"Cr": 2.41}}, "ground_state": {"method": "r²SCAN+U", "program": "dft", "energy_above_hull_meV_per_atom": 20, "magnetic_order": "antiferromagnetic"}, "notes_on_the_results": {"notes": ["The values leave out spin–orbit coupling, which takes the crystal's gap from 2.43 to 1.95 eV, and can move both band edges."]}, "run_times": {"this_property": ["The learned potential PET-OMat, first guess at the structure, which DFT may not use (20 atoms): 7 s on 4 vCPUs (Intel Xeon).", "The learned potential PET-OMat, screening and relaxations of candidate slabs, 4 runs: from 72 s (at most 96 atoms, 1 face) to 5.7 min (at most 96 atoms, 11 faces) on 16 vCPUs (AMD EPYC), summing to 13 min.", "r²SCAN+U relaxation in a fixed cell, 6 runs (9 k-points, spin-polarised, cell with vacuum): from 42 s (40 atoms, 6 steps) to 3.2 min (60 atoms, 7 steps) on 16 vCPUs (AMD EPYC), summing to 9.1 min.", "r²SCAN+U single point, 14 runs (spin-polarised): from 13 s (20 atoms, 60 k-points) to 4.3 min (60 atoms, 16 k-points, cell with vacuum) on 16 vCPUs (AMD EPYC), summing to 14 min.", "r²SCAN+U single point with band energies, 3 runs (60 atoms, spin-polarised, cell with vacuum): from 2.6 min (16 k-points, bands at 28 k-points) to 3.6 min (12 k-points, bands at 22 k-points) on 16 vCPUs (AMD EPYC), summing to 9.8 min.", "r²SCAN+U single point with band energies (20 atoms, 32 k-points, bands at 1 k-point, spin-polarised): 28 s on 4 vCPUs (AMD EPYC).", "HSE06 single point with band energies (20 atoms, 32 k-points, bands at 3 k-points, spin-polarised): 74 s on 16 vCPUs (AMD EPYC).", "HSE06 single point, 3 runs (40 atoms, spin-polarised, cell with vacuum): from 19 min (6 k-points) to 32 min (9 k-points) on 16 vCPUs (AMD EPYC), summing to 76 min.", "r²SCAN+U single point (60 atoms, 100 k-points, spin-polarised, cell with vacuum): 22 min on 32 vCPUs (AMD EPYC).", "Together these used 44 vCPU-hours.", "These runs were for 4 cuts of its faces together."]}}